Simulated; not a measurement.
{"formula": "Cu2Zn3(AsO4)4", "space_group": "P1", "property": "magnetic ground state among collinear orders", "method": {"name": "r²SCAN", "program": "dft", "known_error": "On insulators without a U in our tests, it told rightly whether a magnet has a net moment or is an antiferromagnet in 124 of 135, missed measured ordered moments by 0.4 μB on average, and gave an order to 9 of 22 that really have none. Its competing phases and elements may have used any of our builds. Put on one zero, their energies agreed within 0.13 meV per atom in nine of ten, but about one magnetic run in fifty ended in another state."}, "notes": ["The gap of an oxide of Zn, Cd, In or tetravalent Sn in r²SCAN is often half the real one."], "caution": "Some of these results are doubtful; see the notes after them.", "values": {"magnetic_order": "none", "kind_of_order_is_decided_in_this_method": true, "net_moment_μB_per_formula_unit": 0.0}, "structure": {"cell": {"a": 5.305, "b": 6.887, "c": 9.246, "alpha": 81.32, "beta": 79.68, "gamma": 69.6}, "sites": [["Cu", "1a", 0, 0, 0], ["Cu", "1a", 0.5194, -0.0023, 0.5129], ["Zn", "1a", 0.3638, 0.35, 0.8597], ["Zn", "1a", 0.6333, 0.6845, 0.1657], ["Zn", "1a", 0.903, 0.3098, 0.3748], ["As", "1a", 0.076, 0.7764, 0.3211], ["As", "1a", 0.4952, 0.2261, 0.1888], ["As", "1a", 0.5462, 0.783, 0.8317], ["As", "1a", 0.9852, 0.2222, 0.6898], ["O", "1a", 0.1451, 0.3842, 0.7069], ["O", "1a", 0.2003, 0.9958, 0.6166], ["O", "1a", 0.2041, 0.8558, 0.1428], ["O", "1a", 0.2671, 0.3488, 0.0769], ["O", "1a", 0.3784, 0.6871, 0.3775], ["O", "1a", 0.3238, 0.1682, 0.358], ["O", "1a", 0.3104, 0.0201, 0.8887], ["O", "1a", 0.3743, 0.63, 0.8196], ["O", "1a", 0.7015, 0.3597, 0.2039], ["O", "1a", 0.6935, 0.99, 0.1273], ["O", "1a", 0.7052, 0.8612, 0.6652], ["O", "1a", 0.7473, 0.3276, 0.5777], ["O", "1a", 0.7704, 0.6897, 0.9526], ["O", "1a", 0.7965, 0.1612, 0.854], ["O", "1a", 0.8488, -0.0069, 0.3978], ["O", "1a", 0.9184, 0.6073, 0.3087]], "relaxed_in": "r²SCAN", "starting_structure": "a calculated one from the Materials Project"}, "ground_state": {"method": "r²SCAN", "program": "dft", "energy_above_hull_meV_per_atom": 90}, "notes_on_the_results": {"notes": ["The crystal's relaxation moved far from the starting structure.", "No moments survive from a start with parallel spins."]}}